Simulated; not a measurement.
{"formula": "SrMgSn2", "space_group": "P4/mmm", "property": "Bader charges", "method": {"name": "r²SCAN, with Bader's analysis of the density", "program": "our DFT code", "known_error": "In our tests on over 100 crystals, our DFT code's and VASP's mean charges of an element differed by 0.01 e in the median, and by about 0.3 e at most, in perchlorates, where our DFT code's match a calculation with all the electrons."}, "notes": ["A Bader charge is not an oxidation state: in a salt it's usually smaller, and in an alloy it also counts how the atoms share the space.", "Our own script averages the atoms' charges, and gives any maximum of the density on a bond between two like atoms of a non-metal or metalloid to those atoms.", "Electrons between the atoms, as in an electride, count as an atom's unless the density has a maximum there.", "The values leave out spin–orbit coupling."], "structure": {"cell": {"a": 4.883, "c": 4.626}, "sites": [["Sr", "1a", 0, 0, 0], ["Mg", "1c", 0.5, 0.5, 0], ["Sn", "2e", 0, 0.5, 0.5]], "relaxed_in": "r²SCAN", "starting_structure": "a calculated one from the Alexandria database"}, "values": {"mean_charges_e": {"Sr": 1.23, "Mg": 1.23, "Sn": -1.23}, "mean_basin_volumes_Å3": {"Sr": 19.1, "Mg": 11.3, "Sn": 39.9}}, "ground_state": {"method": "r²SCAN", "program": "our DFT code", "energy_above_hull_meV_per_atom": 166, "magnetic_order": "none"}, "run_times": {"this_property": ["Our DFT code, r²SCAN single point with Bader charges (4 atoms, 1,936 k-points): 34 s on 4 vCPUs (Intel Xeon)."]}}